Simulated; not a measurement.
{"formula": "Cs3YPu2Se6", "space_group": "C2/m", "property": "refractive index and optical absorption", "method": {"name": "r²SCAN+rVV10 by independent particles, moved to HSE06's gap, without excitons, local fields, phonons or spin–orbit coupling", "program": "dft", "known_error": "We have no test on magnets, and in our tests on 54 other crystals with direct gaps over 1.2 eV, it missed the refractive index measured below the gap by 3% on average."}, "notes": ["Spin–orbit coupling, which is left out, splits a partly filled f shell, and may change the gap and this spectrum markedly.", "The onsets share the error of HSE06's gap. We have no test on such magnets, and in our tests on four magnetic dioxides of actinides HSE06 missed the measured gap by 0.3 eV on average.", "The remaining notes are on the crystal's structure and ground state.", "A partly filled 5f shell has several states in r²SCAN, and a calculation can end in one that is up to 0.1 eV per atom above the lowest, with another gap and another ranking of the magnetic orders.", "r²SCAN puts the filled 5f levels of plutonium too high and the empty ones too low, so the real gap may be much wider than r²SCAN's.", "r²SCAN+rVV10 can choose the wrong magnetic order, or give one to a crystal that really has none."], "caution": "Some of these results are doubtful; see the notes after them.", "structure": {"cell": {"a": 7.439, "b": 12.893, "c": 8.652, "beta": 106.61}, "sites": [["Cs", "2a", 0, 0, 0], ["Cs", "4g", 0, 0.3324, 0], ["Y", "2d", 0, 0.5, 0.5], ["Pu", "4h", 0, 0.1666, 0.5], ["Se", "4i", 0.2346, 0, 0.6879], ["Se", "8j", 0.2267, 0.336, 0.6876]], "relaxed_in": "r²SCAN+rVV10", "starting_structure": "a calculated one from the Alexandria database"}, "values": {"refractive_index_at_long_wavelengths": 2.21, "electronic_permittivity": 4.86, "refractive_index_at_589_nm": 2.33, "refractive_index_at_589_nm_by_polarisation": {"nearly perpendicular to the ab plane": 2.2, "at 3° from a": 2.37, "along b": 2.4}, "birefringence_at_long_wavelengths": 0.133, "birefringence_at_589_nm": 0.201, "abbe_number": null, "onset_of_direct_absorption_at_1_per_μm_eV": 2.57, "onset_above_band_gap_eV": 0.21, "onset_of_direct_absorption_at_10_per_μm_eV": 3.57, "direct_absorption_at_589_nm_per_μm": 0, "efficiency_of_an_ideal_solar_cell_0.5_μm_thick_by_direct_absorption_percent": 9.7}, "ground_state": {"method": "r²SCAN+rVV10", "program": "dft", "energy_above_hull_meV_per_atom": 2, "magnetic_order": "antiferromagnetic"}, "notes_on_the_results": {"notes": ["Every transition is moved up by 1.54 eV, which makes the least direct gap 2.43 eV, as in HSE06. The band gap in HSE06 is 2.36 eV, and without phonons nothing is absorbed between the two.", "The transition across r²SCAN+rVV10's least direct gap is forbidden or nearly so: its Kane energy 2|p|²/m is under 0.01 eV. The first transition at that point whose mean Kane energy is 1 eV or more lies 1.94 eV higher.", "Some polarisation reaches 1 per μm at 2.52 eV, and at 3.08 eV all of them do, a spread of 0.57 eV. The first polarisation lies along a and the last at 52° from a, 52° apart. In between, the strongest absorption falls back to 1.4 per μm, at 2.66 eV.", "Up to 9 eV, the mean ε₂, smoothed by 0.1 eV, has a peak of 4.9 at 6.0 eV.", "The mean index rises by 0.1416 from 656 to 486 nm, for an Abbe number of 9.4, which doesn't count, since the crystal absorbs at or near those wavelengths.", "Sunlight (AM1.5G) offers 8.1 mA/cm² above the band gap of 2.36 eV, of which a film 500 nm thick on a mirror, with no reflection at its front, absorbs 5.2 by direct transitions. With only the radiative loss of a perfect absorber with that gap, a film's efficiency would be 9.7%. That is as uncertain as the absorption near the edge.", "The shift exceeds the gap that it corrects, so the strength of the absorption near the edge is uncertain. Where that absorption is strong, the index is uncertain too, even at long wavelengths. In a magnet one shift for all transitions is crude, and those within an ion's own shell, which colour many such crystals, are missing. Its magnetic order, with its orbitals, has less symmetry than the given structure, and so adds to any difference between polarisations. Domains, or warmth, would average that part out. With Pu, spin–orbit coupling could lower the edge by anything from almost nothing to about 1.2 eV, and no value from this spectrum is corrected for that. If p, d or f levels of Pu form a band edge, spin–orbit coupling mixes them, which can brighten a weak or forbidden transition, though not one that parity forbids, and can shrink the spread between polarisations. r²SCAN+rVV10 misplaces the f levels of Pu, so the transitions from or to them are unreliable.", "The remaining notes are on the crystal's structure and ground state.", "The ground state's moments on plutonium are the spins alone, without the orbital moments that spin–orbit coupling brings. The real moments on plutonium, and their order, may be quite different, or they may vanish.", "In its magnetic order, a distortion shifts atoms by up to 0.02 Å, which is averaged out in the structure that is given."]}, "run_times": {"this_property": ["HSE06 single point with band energies, 2 runs (48 atoms, 4 k-points, bands at 3 k-points, spin-polarised): 7.2 to 7.9 h each on 32 vCPUs (Intel Xeon).", "PBEsol+U single point, 2 runs (48 atoms, 3 k-points, spin-polarised): 34 s to 3.4 min each on 16 vCPUs (Intel Xeon).", "PBEsol+U search for the lowest filling of the orbitals (48 atoms, 3 k-points, spin-polarised, light settings): 15 min on 16 vCPUs (Intel Xeon).", "r²SCAN+rVV10 single point with independent-particle optics (48 atoms, 36 k-points, 388 empty bands, k·p interpolation between the k-points, spin-polarised): 4.7 h on 32 vCPUs (Intel Xeon).", "r²SCAN+rVV10 single point with independent-particle optics (48 atoms, 36 k-points, 1 k-point for the optics, 194 empty bands, spin-polarised): 18 min on 16 vCPUs (AMD EPYC).", "Together these used 641 vCPU-hours."]}}